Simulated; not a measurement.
{"formula": "La2Zn4Al3Si", "space_group": "P-4m2", "property": "electric field gradients and quadrupole couplings", "method": {"name": "r²SCAN", "program": "dft", "known_error": "In our tests on 74 crystals, 83 quadrupole couplings of various elements lay typically 10% from the measured ones, and within 25% four times in five, though small ones can be far off."}, "notes": ["The gradients are for atoms at rest. Vzz is the tensor's principal value of largest size. A coupling is the size of eQVzz/h, for the isotope's tabulated quadrupole moment Q (Stone, IAEA, INDC(NDS)-0833, 2021). A site's number counts its element's sites in the structure's order."], "caution": "Some of these results are doubtful; see the notes after them.", "structure": {"cell": {"a": 4.31, "c": 10.538}, "sites": [["La", "2g", 0, 0.5, 0.2516], ["Zn", "1a", 0, 0, 0], ["Zn", "1b", 0.5, 0.5, 0], ["Zn", "2g", 0, 0.5, 0.6321], ["Al", "1c", 0.5, 0.5, 0.5], ["Al", "2g", 0, 0.5, 0.8698], ["Si", "1d", 0, 0, 0.5]], "relaxed_in": "r²SCAN", "starting_structure": "a calculated one from the Alexandria database"}, "values": {"sites": {"La": {"Vzz_1e21_V_per_m2": 4.53, "asymmetry": 0.71, "isotope": "139La", "quadrupole_coupling_size_MHz": 22.5, "highest_NQR_line_MHz": 4.57}, "Zn1": {"Vzz_1e21_V_per_m2": -3.45, "asymmetry": 0.0, "isotope": "67Zn", "quadrupole_coupling_size_MHz": 10.2, "highest_NQR_line_MHz": 3.06}, "Zn2": {"Vzz_1e21_V_per_m2": -4.27, "asymmetry": 0.0, "isotope": "67Zn", "quadrupole_coupling_size_MHz": 12.6, "highest_NQR_line_MHz": 3.78}, "Zn3": {"Vzz_1e21_V_per_m2": 2.03, "asymmetry": 0.43, "isotope": "67Zn", "quadrupole_coupling_size_MHz": 5.99, "highest_NQR_line_MHz": 1.74}, "Al1": {"Vzz_1e21_V_per_m2": -3.18, "asymmetry": 0.0, "Vzz_axis": "along c", "isotope": "27Al", "quadrupole_coupling_size_MHz": 11.3, "highest_NQR_line_MHz": 3.38}, "Al2": {"Vzz_1e21_V_per_m2": 0.3, "asymmetry": 0.52, "Vzz_axis": "along c (towards a neighbouring Zn)", "isotope": "27Al", "quadrupole_coupling_size_MHz": 1.06, "highest_NQR_line_MHz": 0.305}, "Si": {"Vzz_1e21_V_per_m2": -3.45, "asymmetry": 0.0}}}, "ground_state": {"method": "r²SCAN", "program": "dft", "energy_above_hull_meV_per_atom": 56, "magnetic_order": "none"}, "notes_on_the_results": {"notes": ["By Löwdin's projections, Al1's p orbital along the axis of Vzz holds 1.03 electrons, and the two across it 0.76 each on average; Al2's p orbital along the axis of Vzz holds 0.99 electrons, and the two across it 0.99 each on average. These counts move charge from anions to cations, so they compare only between sites with like neighbours, and to about 0.03 electron. In our tests such counts followed large changes of a gradient, but not always those of about 10%.", "At La, Zn1, Zn2, Zn3 and Si, a coarser mesh of k-points may change the gradient by up to a quarter, or by 0.04 × 10²¹ V/m² where it is small."]}, "run_times": {"this_property": ["r²SCAN single point with electric field gradients (10 atoms, 1,960 k-points): 20 s on 16 vCPUs (AMD EPYC).", "r²SCAN single point with electric field gradients (10 atoms, 968 k-points): 44 s on 4 vCPUs (AMD EPYC).", "r²SCAN single point (10 atoms, 432 k-points): 28 s on 4 vCPUs (AMD EPYC).", "Together these used 10 vCPU-minutes."]}}